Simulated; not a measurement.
{"formula": "NaMgCo2F8", "space_group": "Cmmm", "property": "relaxed structure and formation energy", "method": {"name": "r²SCAN+U (U = 2.3 eV on Co)", "program": "dft", "known_error": "On oxides and halides with a U in our tests, it missed measured formation enthalpies by 0.03 eV per atom and volumes by 1% on average. Its competing phases and elements may have used any of our builds. Put on one zero, their energies agreed within 0.13 meV per atom in nine of ten, but about one magnetic run in fifty ended in another state."}, "notes": ["A learned potential took the relaxation's first steps, and DFT finished it. No distortion of lower symmetry was looked for, except any that an order of spins or orbitals brings, so the crystal may be unstable against one.", "The hull is built from a list of measured and predicted phases of these elements, in the same method. Most of those were relaxed by a learned potential and then loosely by DFT, which in a few left the potential's cell as it was.", "The energies of the metals with a U, and of O₂, F₂ and Cl₂, each have a shift that is fitted to measured formation enthalpies.", "In our tests on fluorides of Cr and Co, the method favoured the metal's higher valence by about 0.2 eV per metal atom, which bears on the energy above the hull.", "A label such as F1 counts that element's sites, in the structure's order.", "The formation energy is relative to bcc Na, hcp Mg, Co's fitted energy and F₂'s fitted energy.", "Our list of phases has no other structure of this formula, so none was compared.", "Its gap is called direct or indirect in the zone of the magnetic cell, which is twice as large as the crystal's primitive cell and folds its bands.", "In our tests on five chlorides and bromides, the gap in r²SCAN with a U was up to 1.5 eV too narrow. We have tested no fluoride, whose gap may be several eV too narrow.", "r²SCAN+U can choose the wrong magnetic order, or give one to a crystal that really has none."], "caution": "Some of these results are doubtful; see the notes after them.", "structure": {"cell": {"a": 6.544, "b": 6.753, "c": 6.324}, "sites": [["Na", "2a", 0, 0, 0], ["Mg", "2d", 0, 0, 0.5], ["Co", "4l", 0, 0.5, 0.2512], ["F", "4i", 0, 0.3226, 0], ["F", "4j", 0, 0.3038, 0.5], ["F", "8o", 0.2086, 0, 0.2746]], "relaxed_in": "r²SCAN+U (U = 2.3 eV on Co)", "before_relaxation": {"source": "a calculated one from the Alexandria database", "space_group": "Cmmm", "cell": {"a": 6.624, "b": 6.887, "c": 6.385}, "sites": [["Na", "2a", 0, 0, 0], ["Mg", "2d", 0, 0, 0.5], ["Co", "4l", 0, 0.5, 0.2514], ["F", "4i", 0, 0.3235, 0], ["F", "4j", 0, 0.3043, 0.5], ["F", "8o", 0.2099, 0, 0.2749]]}}, "values": {"formation_energy_eV_per_atom": -2.766, "energy_above_hull_meV_per_atom": 30, "band_gap_eV": 0.15, "gap_is_direct": false, "least_direct_gap_eV": 0.19, "density_g_per_cm3": 3.77, "volume_Å3_per_atom": 11.65, "magnetic_order": "antiferromagnetic", "kind_of_order_is_decided_in_this_method": true, "net_moment_μB_per_formula_unit": 0.0, "dimensions_of_bonding": 3, "is_polar": false, "nearest_neighbours_Å": {"Co–F": 1.91, "Mg–F": 1.97, "Na–F": 2.18}, "neighbours": {"Na": "6 F (2 at 2.18 and 4 at 2.21 Å) [NaF₆ octahedron, angles 76 to 104°]", "Mg": "6 F (4 at 1.97 and 2 at 2.05 Å) [MgF₆ octahedron]", "Co": "6 F (2 at 1.91, 2 at 1.99 and 2 at 2.06 Å) [CoF₆ octahedron, angles 74 to 103°]", "F1": "2 Co at 1.99 Å and 1 Na at 2.18 Å", "F2": "1 Mg at 2.05 Å and 2 Co at 2.06 Å", "F3": "1 Co at 1.91 Å, 1 Mg at 1.97 Å and 1 Na at 2.21 Å"}, "shortest_distances_of_other_pairs_Å": {"Co–Co": 3.15, "Na–Mg": 3.16, "Mg–Co": 3.63, "Na–Co": 3.64}, "lowest_mixture_of_other_formulas": [{"formula": "NaCoF4", "space_group": "P2_1/c", "share_of_atoms": 0.5, "formation_energy_eV_per_atom": -2.486, "structure_is_by_analogy": true}, {"formula": "CoF2", "space_group": "P4_2/mnm", "share_of_atoms": 0.25, "formation_energy_eV_per_atom": -2.363, "structure_is_from": "the Materials Project"}, {"formula": "MgF2", "space_group": "P4_2/mnm", "share_of_atoms": 0.25, "formation_energy_eV_per_atom": -3.849, "structure_is_from": "the Materials Project"}], "energy_above_that_mixture_meV_per_atom": 30}, "notes_on_the_results": {"notes": ["Through its 6 F, Na shares edges with 2 Mg, and corners with 8 Co. Through its 6 F, Mg shares edges with 2 Na, and corners with 8 Co. Through its 6 F, Co shares edges with 2 Co, and corners with 4 Na and 4 Mg.", "Occupations of the d shells' natural orbitals, out of 1 for each spin, with U = 2.3 eV on Co: Co, majority 1.00 × 4, 0.99 and minority 1.00, 0.58, 0.17, 0.12, 0.06.", "The electrons with a U may settle in several states, and this is the lowest that a search found in this cell."]}, "run_times": {"relaxation_and_ground_state": ["The learned potential PET-OMat, first guess at the structure, which DFT may not use (12 atoms): 13 s on 4 vCPUs (AMD EPYC).", "r²SCAN+U single point, 17 runs: from 5 s (12 atoms, 96 k-points, light settings) to 74 s (12 atoms, 256 k-points, spin-polarised) on 4 vCPUs, summing to 5.1 min.", "r²SCAN+U single point, 8 runs (spin-polarised): from 7 s (24 atoms, 48 k-points, light settings) to 38 s (48 atoms, 24 k-points, light settings) on 16 vCPUs, summing to 2.0 min.", "r²SCAN+U search for the lowest filling of the orbitals, 2 runs (spin-polarised, light settings): 16 s (24 atoms, 12 k-points) and 51 s (12 atoms, 3×3×3 k-mesh) on 4 vCPUs (Intel Xeon).", "r²SCAN+U relaxation (12 atoms, 144 k-points, spin-polarised, 6 steps): 15 s on 16 vCPUs (Intel Xeon).", "r²SCAN+U single point with band energies, 2 runs (24 atoms, 128 k-points, spin-polarised): 25 s (bands at 15 k-points) and 30 s (bands at 120 k-points) on 16 vCPUs.", "Together these used 77 vCPU-minutes."]}}